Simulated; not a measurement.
{"formula": "La2FeN3", "space_group": "Immm", "property": "Bader charges", "method": {"name": "r²SCAN, with Bader's analysis of the density", "program": "our DFT code", "known_error": "In our tests on over 100 crystals, our DFT code's and VASP's mean charges of an element differed by 0.01 e in the median, and by about 0.3 e at most, in perchlorates, where our DFT code's match a calculation with all the electrons."}, "notes": ["Sites are numbered by element in the order of the structure's list, and are given only where an element's atoms differ by 0.05 e or more.", "A Bader charge is not an oxidation state: in a salt it's usually smaller, and in an alloy it also counts how the atoms share the space.", "Our own script averages the atoms' charges, and gives any maximum of the density on a bond between two like atoms of a non-metal or metalloid to those atoms.", "The remaining notes are on the crystal's structure and ground state.", "r²SCAN can choose the wrong magnetic order, or give one to a crystal that really has none."], "caution": "The crystal's structure or ground state is in some doubt; see the notes after the results.", "values": {"mean_charges_e": {"La": 1.84, "Fe": 1.06, "N": -1.58}, "charges_of_unlike_sites_e": {"N1": -1.49, "N2": -1.63}, "mean_basin_volumes_Å3": {"La": 18.7, "Fe": 11.6, "N": 13.6}}, "structure": {"cell": {"a": 3.696, "b": 3.811, "c": 12.719}, "sites": [["La", "4i", 0, 0, 0.3531], ["Fe", "2a", 0, 0, 0], ["N", "2d", 0.5, 0, 0.5], ["N", "4i", 0, 0, 0.1555]], "relaxed_in": "r²SCAN", "starting_structure": "a calculated one, made by putting other elements into a structure from the Materials Project or the Crystallography Open Database and relaxing it with the learned potential PET-OMat"}, "ground_state": {"method": "r²SCAN", "program": "our DFT code", "energy_above_hull_meV_per_atom": 0, "magnetic_order": "antiferromagnetic"}, "notes_on_the_results": {"notes": ["The remaining notes are on the crystal's structure and ground state.", "Without a U, the gap in r²SCAN of a compound with moments on an open d shell can be several times too narrow."]}, "run_times": {"this_property": ["Our DFT code, r²SCAN single point with Bader charges (12 atoms, 200 k-points, spin-polarised): 17 s on 16 vCPUs (AMD EPYC)."]}}